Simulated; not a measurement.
{"formula": "Co2(PO4)Cl", "space_group": "C2/c", "property": "magnetic ground state among collinear orders", "method": {"name": "r²SCAN+U (U = 2.3 eV on Co)", "program": "dft", "known_error": "On oxides and halides with a U in our tests, it told rightly whether a magnet has a net moment or is an antiferromagnet in 158 of 184, missed measured ordered moments by 0.3 μB on average, and gave an order to 10 of 11 that really have none. Its competing phases and elements may have used one too. Put on one zero, their energies agreed within 0.13 meV per atom in nine of ten, but about one magnetic run in fifty ended in another state."}, "notes": ["The moments are spins alone, and a site's is that within a sphere whose radius is about 0.4 of its atom's shortest bond.", "A label such as Co1 counts that element's sites, in the structure's order.", "In our tests on oxides, the gap in r²SCAN with a U missed measured ones by 0.5 eV on average, and was about as often too wide as too narrow."], "caution": "Some of these results are doubtful; see the notes after them.", "values": {"magnetic_order": "ferrimagnetic", "kind_of_order_is_decided_in_this_method": false, "net_moment_μB_per_formula_unit": 0.0, "site_moments_μB": {"Co1": 2.59, "Co2": -2.61, "Co3": [2.53, -2.53], "O2": [0.06, 0.0], "O3": [0.0, -0.05], "O4": [0.03, -0.03]}, "list_of_orders": [{"order": "the ground state's order (spins opposed in half of the Co1–Co3 pairs at 2.96 Å, half of the Co2–Co3 pairs at 3.00 Å, none of the Co1–Co1 pairs at 4.62 Å, none of the Co3–Co3 pairs at 4.69 Å, none at 4.95 Å and all at 4.97 Å)", "energy_meV_per_magnetic_atom": -14.6}, {"order": "spins opposed in half of the Co1–Co3 pairs at 2.96 Å, half of the Co2–Co3 pairs at 3.00 Å, none of the Co1–Co1 pairs at 4.62 Å, all of the Co3–Co3 pairs at 4.69 Å, all at 4.95 Å and all at 4.97 Å", "energy_meV_per_magnetic_atom": -14.6}, {"order": "spins opposed in half of the Co1–Co3 pairs at 2.96 Å, all of the Co2–Co3 pairs at 3.00 Å, none of the Co1–Co1 pairs at 4.62 Å, all of the Co3–Co3 pairs at 4.69 Å, all at 4.95 Å and all at 4.97 Å", "energy_meV_per_magnetic_atom": -14.3}, {"order": "parallel spins", "energy_meV_per_magnetic_atom": 0}]}, "structure": {"cell": {"a": 13.573, "b": 9.146, "c": 9.243, "beta": 133.08}, "sites": [["Co", "4a", 0, 0, 0], ["Co", "4e", 0, 0.2719, 0.25], ["Co", "8f", 0.181, 0.2574, 0.1732], ["P", "8f", 0.2327, 0.0084, 0.4847], ["O", "8f", 0.1239, 0.096, 0.2861], ["O", "8f", 0.153, 0.0709, 0.0257], ["O", "8f", 0.1692, 0.381, 0.346], ["O", "8f", 0.1895, 0.4059, 0.032], ["Cl", "8f", 0.0737, 0.2646, 0.5765]], "relaxed_in": "r²SCAN+U (U = 2.3 eV on Co)", "starting_structure": "a measured one from the Crystallography Open Database"}, "ground_state": {"method": "r²SCAN+U", "program": "dft", "energy_above_hull_meV_per_atom": 0}, "notes_on_the_results": {"notes": ["By their coarse meshes of k-points, the list's energies can be several meV off.", "The magnetic order is undecided, since the lowest states are too close to rank with confidence. One of them has a net moment of 1.5 μB per formula unit, and the values are for another. Its opposed Co moments are equal, as in an antiferromagnet, and it counts as ferrimagnetic only because no symmetry relates their sites. Spins are opposed in half of the Co1–Co3 pairs at 2.96 Å and in half of the Co2–Co3 pairs at 2.99 Å. The pairs that Cl bridges at over 140° are Co–Cl–Co at 4.96 Å (173°), all opposed.", "This is the lowest state found from 51 collinear starts. The list's distances and energies, per Co, are from rougher runs with fewer k-points, on the structure relaxed from parallel spins. With the two compared states relaxed and with the full k-points, this state lies 14.9 meV per Co below parallel spins. The list leaves out further states, from −14.3 up.", "The electrons with a U may settle in several states, and this is the lowest that a search found in this cell."]}}